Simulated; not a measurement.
{"formula": "SnTa(PO4)3", "space_group": "R3c", "property": "band gap under pressure", "method": {"name": "r²SCAN, from cells of slightly less and more volume with the shape and atoms relaxed, at 0 K", "program": "dft", "known_error": "In our tests of r²SCAN on nine mostly stiff crystals without moments, the gap's dE/d ln V was on average 1.0 eV from the measured one and its dE/dP 7 meV per GPa, though a soft crystal's error per GPa can be many times that."}, "notes": ["The slopes leave out spin–orbit coupling, which can change them.", "The remaining notes are on the crystal's structure and ground state.", "In a wide-gap oxide of Ti, V, Nb, Ta, Mo or W, the gap in r²SCAN is typically 0 to 15% below the measured edge of absorption, by our tests."], "caution": "Some of these results are doubtful; see the notes after them.", "values": {"gap_slope_with_pressure_meV_per_GPa": null, "gap_slope_with_log_volume_eV": null, "least_direct_gap_slope_with_log_volume_eV": null, "hydrostatic_bulk_modulus_GPa": 82.3}, "structure": {"cell": {"a": 8.667, "c": 22.494}, "sites": [["Sn", "6a", 0, 0, -0.0002], ["Ta", "6a", 0, 0, 0.212], ["P", "18b", 0.002, 0.2861, 0.1046], ["O", "18b", 0.0377, 0.2012, 0.7609], ["O", "18b", 0.0401, 0.2094, 0.0498], ["O", "18b", 0.1566, 0.4716, 0.1138], ["O", "18b", 0.1674, 0.4683, 0.826]], "relaxed_in": "r²SCAN", "starting_structure": "a calculated one from the Materials Project"}, "ground_state": {"method": "r²SCAN", "program": "dft", "energy_above_hull_meV_per_atom": 0, "band_gap_eV": 4.39, "band_gap_with_spin_orbit_eV": 4.32, "magnetic_order": "none"}, "notes_on_the_results": {"notes": ["With 2% less and more volume (steps of 0.02 in ln V), and the shape and atoms relaxed, the pressure changes by +1.16 and −2.14 GPa, which is a bulk modulus of 82.3 GPa. Each 1% of volume changes a by −0.10% and c by 1.20%.", "The r²SCAN gap changes by −2 meV when squeezed and by −12 meV when stretched. Those make no single slope. The squeezed side alone gives a dE/d ln V of 0.10 eV and the stretched side −0.60, and neither counts as a result.", "The least direct gap changes by −17 meV when squeezed and by +6 meV when stretched. Those make no single slope. The squeezed side alone gives a dE/d ln V of 0.83 eV and the stretched side 0.32, and neither counts as a result.", "Its elastic constants didn't settle whether the structure is mechanically stable, and these results are for it with its symmetry kept."]}, "run_times": {"this_property": ["r²SCAN relaxation in a fixed cell, 7 runs (34 atoms, 108 k-points): from 33 s (5 steps) to 58 s (6 steps) on 16 vCPUs (AMD EPYC), summing to 4.8 min.", "r²SCAN single point with band energies, 3 runs (34 atoms, bands at 24 k-points): from 12 s to 18 s (both of those: 25 k-points) on 16 vCPUs (AMD EPYC), summing to 46 s.", "Together these used 90 vCPU-minutes."]}}